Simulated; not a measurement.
{"formula": "GaPO3Se", "space_group": "P1", "property": "piezoelectric response", "method": {"name": "r²SCAN, from the Berry phases and stresses of strained cells, the Born charges and the vibrations at Γ, at 0 K", "program": "dft", "known_error": "In our tests of r²SCAN on three crystals like wurtzite, d₃₃ was 2 to 20% from the measured one, and a soft crystal's coefficients, or those whose electrons' and atoms' parts largely cancel, can be much further off."}, "notes": ["The coefficients are the independent ones of one domain, in Voigt's notation, with x along a and y in the plane of a and b. e is for a held strain, and d for a free crystal. Both change sign in the inverted crystal.", "The remaining notes are on the crystal's structure and ground state.", "The gap in r²SCAN is typically 20 to 30% too narrow, by our tests."], "values": {"largest_longitudinal_e_C_per_m2": 0.37, "largest_longitudinal_d_pC_per_N": 6.5, "largest_shear_d_pC_per_N": 17.4, "size_of_hydrostatic_d_pC_per_N": 3.7, "largest_longitudinal_g_mV_m_per_N": 146, "largest_thickness_coupling_k2_percent": 3.5, "largest_shear_thickness_coupling_k2_percent": 6.5, "largest_clamped_film_e31f_C_per_m2": 0.38, "largest_harvesting_figure_GPa": 2.5, "e_C_per_m2": {"e11": -0.04, "e12": -0.09, "e13": -0.13, "e14": 0.03, "e15": 0.03, "e16": 0.03, "e21": 0.21, "e22": 0.0, "e23": -0.09, "e24": 0.1, "e25": 0.07, "e26": -0.22, "e31": 0.1, "e32": 0.01, "e33": -0.36, "e34": -0.05, "e35": 0.11, "e36": -0.1}, "d_pC_per_N": {"d11": -0.8, "d12": -0.5, "d13": -2.1, "d14": 3.0, "d15": 0.5, "d16": 1.7, "d21": 3.2, "d22": 0.4, "d23": -2.0, "d24": 2.3, "d25": 6.1, "d26": -11.3, "d31": 3.6, "d32": 1.0, "d33": -5.2, "d34": -3.8, "d35": 7.2, "d36": -6.1}}, "structure": {"cell": {"a": 4.867, "b": 5.015, "c": 5.562, "alpha": 112.66, "beta": 92.83, "gamma": 117.77}, "sites": [["Ga", "1a", 0, 0, 0], ["P", "1a", 0.7417, 0.4893, 0.2334], ["O", "1a", 0.4077, 0.2662, 0.2543], ["O", "1a", 0.7333, 0.7458, 0.1519], ["O", "1a", 0.8538, 0.2857, 0.0233], ["Se", "1a", 0.1256, 0.7389, 0.6113]], "relaxed_in": "r²SCAN", "starting_structure": "a calculated one from the Open Quantum Materials Database"}, "ground_state": {"method": "r²SCAN", "program": "dft", "energy_above_hull_meV_per_atom": 87, "magnetic_order": "none"}, "notes_on_the_results": {"notes": ["Elastic constants, with the atoms free and no field: C₁₁ = 57.5, C₁₂ = 10.2, C₁₃ = 11.7, C₂₂ = 61.0, C₂₃ = 18.5, C₃₃ = 73.4, C₄₄ = 18.4, C₅₅ = 26.5 and C₆₆ = 21.7 GPa, among others.", "The longitudinal e is largest in size along (x, y, z) = (−0.05, 0.11, 0.99), at −0.37 C/m². Of that, +0.03 comes from the electrons with the atoms held, and −0.40 from the atoms' shifts, to which the vibration at 251 cm⁻¹ (34% Se, 33% O and 32% Ga, by kinetic energy) gives −0.56.", "A plate's most nearly longitudinal thickness vibration has a coupling k² of up to 3.5%, with the plate's normal along (x, y, z) = (−0.62, 0.78, 0.04). Along it, the static permittivity with the cell held is 4.7, and the stiffness against stretching is 59 GPa. A shear thickness vibration's k² is up to 6.5%, with the normal along (x, y, z) = (−0.09, 0.99, −0.11). Its motion is along (x, y, z) = (0.90, −0.06, −0.44), with an e of 0.25 C/m² in size and a stiffness at zero field of 23.0 GPa. The static permittivity along that normal is 4.5.", "In a film that its substrate holds in the plane, the transverse coefficient e₃₁,f, which is the charge on its faces for a stretch in the plane, is up to 0.38 C/m² in size, with the film's normal along (x, y, z) = (0.24, 0.72, 0.65). With that normal, e₃₁,f is +0.38 C/m² for a stretch along (x, y, z) = (0.89, −0.44, 0.16), against −0.34 for one across that. Of the +0.38, −0.21 comes from the electrons with the atoms held, and +0.59 from the atoms' shifts, to which the vibration at 283 cm⁻¹ (53% O, 18% Ga, 16% Se and 13% P, by kinetic energy) gives +0.32. The harvesting figure e₃₁,f²/ε is up to 2.5 GPa, with the normal along (x, y, z) = (0.26, 0.79, 0.55), where e₃₁,f is 0.37 C/m² in size and the film's relative permittivity is 6.2.", "In size, the largest longitudinal d is 6.5 pC/N, along (x, y, z) = (−0.65, 0.75, 0.06). The largest voltage coefficient g of a plate with electrodes on its faces, which is d over the free crystal's permittivity, both along its normal, is 146 mV m/N, along (x, y, z) = (−0.66, 0.75, 0.00). The largest shear coefficient of any cut is 17.4 pC/N in size, with the field along (x, y, z) = (0.19, 0.76, 0.62), and the shear in the plane normal to the field. The hydrostatic coefficient, which is the polarisation that an equal pressure on all sides gives, is 3.7 pC/N in size."]}, "run_times": {"this_property": ["r²SCAN DFPT Γ-point phonons, permittivity and Born charges with their ground state (6 atoms, 80 k-points, further k-points of its own for the field's response): 14 s on 16 vCPUs (AMD EPYC).", "r²SCAN single point with Berry-phase polarisation, 13 runs (6 atoms, 5×5×5 k-mesh): 8 to 9 s each on 4 vCPUs (AMD EPYC), summing to 1.8 min.", "Together these used 11 vCPU-minutes."]}}